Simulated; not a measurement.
{"formula": "Rb4InGe3Br12", "space_group": "Im-3m", "property": "optical response and colour of a metal", "method": {"name": "r²SCAN+rVV10", "program": "dft", "known_error": "In our tests on 21 metals, its reflectance near 633 nm missed the measured one by 4 percentage points in the median, but by 19 to 28 in copper, TiN and AuAl₂, and in an earlier test by 38 in VN."}, "notes": ["The spectrum is that of independent particles, without local fields or spin–orbit coupling. The free electrons' damping isn't calculated, but taken as 0.1 eV. The transitions between bands are smeared by 0.1 eV, and their lifetimes, which would smooth peaks and dips, are left out.", "A reflectance is a flat surface's at normal incidence, and the colour is that of its mirror reflection in daylight. They and ε are means over polarisations. The film is free-standing and has that mean ε, and the sunlight is AM1.5G. The sphere is far smaller than the wavelength, and a value for a range is a mean over photon energy.", "The lowest plasmon is taken as the first energy at which ε₁ rises through zero with an ε₂ under 2, or under 5 if that zero is sharp. The strongest peak of energy loss can lie far higher."], "caution": "The crystal's structure or ground state is in some doubt; see the notes after the results.", "values": {"unscreened_plasma_energy_of_free_electrons_eV": 1.87, "lowest_plasmon_eV": 0.74, "interband_onset_eV": 1.44, "width_of_clear_window_above_plasmon_eV": 0.71, "reflectance_percent": {"450 nm": 30, "550 nm": 32, "633 nm": 24, "650 nm": 22}, "permittivity_at_633_nm": {"ε1": 8.2, "ε2": 1.3}, "interband_ε2": {"0.5 eV": 0.0, "0.75 eV": 0.0, "1 eV": 0.13, "1.25 eV": 0.38, "1.5 eV": 1.6, "2 eV": 1.6, "3 eV": 3.3, "5 eV": 2.2}, "colour_CIELAB": {"L*": 62, "a*": -9, "b*": 1, "C*": 9}, "sunlight_absorbed_by_an_opaque_piece_percent": 77, "daylight_through_a_10_nm_film_percent": 52, "absorption_of_a_small_sphere_in_water_um2_per_um3": {"400 to 700 nm": 17, "700 to 1350 nm": 2.0}, "mean_interband_ε2_from_800_to_2500_nm": 0.34}, "structure": {"cell": {"a": 10.976}, "sites": [["Rb", "8c", 0.25, 0.25, 0.25], ["In", "2a", 0, 0, 0], ["Ge", "6b", 0, 0.5, 0.5], ["Br", "12d", 0.25, 0, 0.5], ["Br", "12e", 0.2532, 0, 0]], "relaxed_in": "r²SCAN+rVV10", "starting_structure": "a calculated one from the Alexandria database"}, "ground_state": {"method": "r²SCAN+rVV10", "program": "dft", "energy_above_hull_meV_per_atom": 62, "magnetic_order": "none"}, "notes_on_the_results": {"notes": ["With the transitions between bands, the lowest plasmon lies at 0.74 eV, where the mean ε₁ rises through zero and ε₂, with the free electrons' part, is 0.86.", "Up to 8 eV, the mean ε₂ of the transitions between bands has local peaks of 2.2 at 1.6 eV, 8.5 at 2.5 eV and 4.1 at 4.4 eV. It first reaches 1 at 1.44 eV. It stays under 1 from the plasmon up to 1.44 eV, which is a clear window of 0.71 eV.", "Between 0.5 and 5 eV, a small sphere of it in water absorbs with its most prominent peak at 0.60 eV, where its cross-section for each volume is 40 μm² per μm³ and ε is −3.3 + 1.6i. The sphere's plasmon needs ε₁ near −3.5 and a small ε₂.", "The remaining notes are on the crystal's structure and ground state.", "In our runs, under 1% of the halogen-rich crystals that began from a measured structure were metals without moments. So the real crystal may distort, split its valences or take moments, and have a gap, though HSE06 seldom opened one in such a metal's own structure."]}, "run_times": {"this_property": ["r²SCAN+rVV10 single point with independent-particle optics (20 atoms, 5×5×5 k-mesh, 264 bands, k·p interpolation between the k-points): 2.0 min on 16 vCPUs (Intel Xeon)."]}}